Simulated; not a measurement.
{"formula": "Sc4Mg3Fe", "space_group": "P4/mmm", "property": "plasma frequency and Fermi velocity", "method": {"name": "r²SCAN", "program": "The DFT code and BoltzTraP2 26.3.1", "known_error": "In our tests on 28 metals, its plasma frequencies missed the measured ones by 13% in the median and were mostly too high, most of all in the magnets Fe and FeSn, at 1.7 and 2.6 times the measured."}, "notes": ["BoltzTraP2 interpolated the bands from 2958 irreducible k-points. The sums over the Fermi surface are at 300 K, without spin–orbit coupling. The plasma frequency is Drude's, unscreened. All electrons are taken to have one mean free path λ, which isn't calculated. Correlations that make electrons heavier are left out.", "These are the figures of the magnetic order that is given, and can change much with that order.", "The remaining notes are on the crystal's structure and ground state.", "r²SCAN puts the magnetic metals Cr, Fe and Co too low in energy beside many of their compounds, so one that has been made can seem unstable, most of all where that element is among its competing phases.", "r²SCAN can give a metal moments that are too large, or that the real one lacks, and can choose the wrong order."], "caution": "The crystal's structure or ground state is in some doubt; see the notes after the results.", "structure": {"cell": {"a": 3.25, "c": 16.458}, "sites": [["Sc", "2g", 0, 0, 0.1354], ["Sc", "2g", 0, 0, 0.4079], ["Mg", "1c", 0.5, 0.5, 0], ["Mg", "2h", 0.5, 0.5, 0.2687], ["Fe", "1d", 0.5, 0.5, 0.5]], "relaxed_in": "r²SCAN", "starting_structure": "a calculated one from the Alexandria database"}, "values": {"plasma_frequency_eV": 3.28, "rms_fermi_velocity_1e5_m_per_s": 3.64, "resistivity_times_mean_free_path_1e-16_ohm_m2": 18.7, "lowest_plasma_frequency_eV": 1.02, "highest_plasma_frequency_eV": 3.95, "resistivity_times_mean_free_path_along_best_axis_1e-16_ohm_m2": 13.2, "resistivity_times_mean_free_path_along_worst_axis_1e-16_ohm_m2": 112}, "ground_state": {"method": "r²SCAN", "program": "dft", "energy_above_hull_meV_per_atom": 37, "magnetic_order": "antiferromagnetic", "kind_of_order_is_decided_in_this_method": false}, "notes_on_the_results": {"notes": ["The plasma frequency is 3.95 eV in the ab plane and 1.02 along c, with a root mean square of 3.28. On their own k-mesh, these sums have 0.67 states per eV and atom at the Fermi level.", "The resistivity times λ is 13.2 × 10⁻¹⁶ Ω m² in the ab plane and 112 along c, with a harmonic mean of 18.7.", "The remaining notes are on the crystal's structure and ground state.", "The magnetic order is undecided, since the lowest states are too close to rank with confidence."]}, "run_times": {"this_property": ["r²SCAN single point with band energies, 16 runs (16 atoms, 242 k-points, spin-polarised): from 25 s (bands at 36 k-points) to 1.9 min (bands at 592 k-points) on 16 vCPUs (AMD EPYC), summing to 22 min.", "BoltzTraP2, band interpolation and Boltzmann transport, 6 runs (16 atoms, 28 bands): from 5 s (36 irreducible k-points) to 80 s (2,958 irreducible k-points) on 4 vCPUs, summing to 1.9 min.", "Together these used 6.0 vCPU-hours."]}}